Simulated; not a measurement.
{"formula": "Y2SiO4(CO3)", "space_group": "P-1", "property": "dielectric response", "method": {"name": "r²SCAN perturbation theory, at 0 K", "program": "dft", "known_error": "In our tests against measurements, in r²SCAN, electronic permittivities of main-group and closed-shell compounds were typically 4% too high (65 crystals), and static ones under 20 were 4% off (85, mostly measured at room temperature)."}, "notes": ["The indices and the reflectance, at normal incidence, hold well below the gap and above the vibrations, and the polarisability is by Clausius and Mossotti's relation. A single permittivity is a mean over directions, and the single index and the reflectance follow from the mean electronic permittivity. The principal indices are listed lowest first, and the birefringence is their spread.", "Tensors have x along a and y in the plane of a and b, and a Born tensor is that of the atom at its site's listed position, with a row for each direction of the field. An element's sites are numbered in the structure's order.", "The listed frequencies are harmonic, at Γ and transverse, with each degenerate set given once. Stability away from Γ wasn't calculated.", "The remaining notes are on the crystal's structure and ground state.", "The gap in r²SCAN is typically 20 to 30% too narrow, by our tests."], "structure": {"cell": {"a": 6.464, "b": 6.579, "c": 6.654, "alpha": 95.62, "beta": 116.35, "gamma": 92.57}, "sites": [["Y", "2i", 0.2437, 0.3317, 0.3113], ["Y", "2i", 0.2489, 0.0858, 0.7983], ["Si", "2i", 0.2365, 0.842, 0.2587], ["C", "2i", 0.3054, 0.5891, 0.7666], ["O", "2i", 0.0204, 0.2483, 0.9377], ["O", "2i", 0.1567, 0.7159, 0.75], ["O", "2i", 0.1679, 0.0161, 0.4114], ["O", "2i", 0.2348, 0.4031, 0.6653], ["O", "2i", 0.3727, 0.6679, 0.4072], ["O", "2i", 0.3862, 0.9667, 0.1591], ["O", "2i", 0.4774, 0.3538, 0.122]], "relaxed_in": "r²SCAN", "starting_structure": "a measured one from the Crystallography Open Database"}, "values": {"static_permittivity": 10.9, "electronic_permittivity": 3.31, "ionic_permittivity": 7.55, "refractive_index": 1.82, "principal_refractive_indices": [1.764, 1.841, 1.85], "birefringence": 0.087, "reflectance_below_the_gap": 0.084, "electronic_polarisability_Å3_per_formula_unit": 13.0, "static_permittivity_tensor": [[11.0, -1.3, 0.39], [-1.3, 12.0, 0.55], [0.39, 0.55, 9.57]], "electronic_permittivity_tensor": [[3.37, -0.02, 0.09], [-0.02, 3.36, 0.11], [0.09, 0.11, 3.2]], "born_charges_e": [{"site": "Y1", "mean": 3.87, "tensor": [[3.88, 0.27, 0.03], [0.13, 3.78, 0.37], [0.15, 0.22, 3.95]]}, {"site": "Y2", "mean": 3.86, "tensor": [[3.93, -0.07, -0.02], [0.02, 3.86, -0.12], [-0.12, 0.09, 3.79]]}, {"site": "Si", "mean": 3.25, "tensor": [[3.41, 0.06, 0.09], [-0.17, 3.28, -0.23], [0.11, -0.14, 3.08]]}, {"site": "C", "mean": 2.52, "tensor": [[2.95, -0.67, 0.93], [-0.4, 3.15, 1.01], [0.87, 0.8, 1.46]]}, {"site": "O1", "mean": -2.08, "tensor": [[-2.21, 0.11, -0.35], [0.08, -1.48, -0.33], [-0.41, -0.31, -2.54]]}, {"site": "O2", "mean": -1.7, "tensor": [[-2.24, 0.82, -0.23], [0.68, -2.05, -0.1], [-0.2, -0.14, -0.82]]}, {"site": "O3", "mean": -2.11, "tensor": [[-2.03, 0, 0.19], [0.06, -2.11, -0.24], [0.26, -0.33, -2.19]]}, {"site": "O4", "mean": -1.83, "tensor": [[-1.1, -0.06, 0.06], [-0.06, -2.81, -0.65], [0.12, -0.51, -1.59]]}, {"site": "O5", "mean": -2.02, "tensor": [[-1.64, 0.14, -0.47], [0.15, -2.57, 0.34], [-0.47, 0.33, -1.84]]}, {"site": "O6", "mean": -2.07, "tensor": [[-2.58, -0.25, 0.29], [-0.11, -1.81, 0.35], [0.26, 0.34, -1.81]]}, {"site": "O7", "mean": -1.7, "tensor": [[-2.37, -0.34, -0.53], [-0.39, -1.25, -0.4], [-0.55, -0.35, -1.48]]}], "infrared_active_frequencies_cm-1": [94, 152, 166, 191, 213, 225, 229, 238, 265, 271, 282, 316, 326, 329, 354, 439, 462, 502, 526, 553, 689, 727, 828, 842, 873, 927, 944, 1109, 1451, 1472], "permittivity_that_each_adds": [0.95, 0.2, 0.18, 0.52, 0.25, 0.41, 1.16, 0.83, 0.55, 0.35, 0.61, 0.04, 0.21, 0.2, 0.06, 0.02, 0.0, 0.12, 0.09, 0.09, 0.0, 0.0, 0.13, 0.04, 0.05, 0.15, 0.15, 0.0, 0.1, 0.1], "other_optical_frequencies_cm-1": [81, 120, 128, 169, 178, 191, 197, 206, 229, 241, 243, 266, 285, 291, 316, 324, 351, 352, 413, 419, 526, 543, 572, 694, 725, 838, 847, 882, 932, 977, 1113, 1403, 1480], "highest_polar_longitudinal_frequency_cm-1": 1548}, "measured": ["Measured: refractive index 1.824 (iimoriite, at 589 nm, triclinic mineral)."], "ground_state": {"method": "r²SCAN", "program": "dft", "energy_above_hull_meV_per_atom": 0, "magnetic_order": "none"}, "notes_on_the_results": {"notes": ["Of the 7.55 that the ions add to the mean permittivity, 1.16 comes from the vibration at 229 cm⁻¹ (kinetic energy 64% O and 30% Y), 0.95 from that at 94 cm⁻¹ (62% Y and 34% O) and 0.83 from that at 238 cm⁻¹ (68% O and 25% Y). The polar vibrations' mean frequency, weighted by what each adds and taken over inverse squares, is 188 cm⁻¹.", "The lowest optical vibration's kinetic energy is 71% Y and 23% O, and the highest one's 73% C and 26% O.", "The structure's symmetry forbids piezoelectricity."]}, "run_times": {"this_property": ["r²SCAN DFPT Γ-point phonons, permittivity and Born charges with their ground state (22 atoms, 48 k-points, 48-point k-mesh for the density and further k-points of its own for the field's response): 43 s on 16 vCPUs (AMD EPYC)."]}}